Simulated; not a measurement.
{"formula": "Na2Cd(SO4)2·2H2O", "space_group": "P2_1/c", "property": "effective masses", "method": {"name": "r²SCAN without spin–orbit coupling or phonons, as the bare bands' conductivity masses, averaged over each edge's carriers at 300 K", "program": "The DFT code and BoltzTraP2 26.3.1", "known_error": "We have no test on bands as narrow as its holes', whose masses depend strongly on the functional, and whose real carriers often hop as small polarons, while in our tests the electrons' masses of 12 semiconductors were 8% off HSE06's."}, "notes": ["A carrier's mass is the harmonic mean over directions.", "The distance to the next band is the least at one k-point, among the states within 0.1 eV of the edge.", "Coordinates of k are in the reciprocal axes of the conventional cell.", "The remaining notes are on the crystal's structure and ground state.", "The gap in r²SCAN is typically 20 to 30% too narrow, by our tests."], "structure": {"cell": {"a": 5.863, "b": 12.977, "c": 5.577, "beta": 106.54}, "sites": [["Na", "4e", 0.4155, 0.1163, 0.7312], ["Cd", "2a", 0, 0, 0], ["H", "4e", 0.0951, 0.2118, 0.9887], ["H", "4e", 0.3238, 0.163, 0.1727], ["S", "4e", 0.2392, 0.6178, 0.0826], ["O", "4e", 0.0036, 0.6659, 0.0244], ["O", "4e", 0.1973, 0.1502, 0.0159], ["O", "4e", 0.2477, 0.5408, 0.8855], ["O", "4e", 0.2922, 0.5615, 0.3265], ["O", "4e", 0.4296, 0.6942, 0.0948]], "relaxed_in": "r²SCAN", "starting_structure": "a measured one from the Crystallography Open Database"}, "values": {"electron_mass_mₑ": 0.58, "electron_masses_by_direction_mₑ": {"along c": 0.49, "along b": 0.61, "normal to the bc plane": 0.68}, "electron_density_of_states_mass_mₑ": 0.58, "effective_density_of_conduction_states_at_300_K_per_cm3": 1.1e+19, "conduction_bottom_at": "Γ", "distance_to_the_next_conduction_band_eV": 0.54, "hole_mass_mₑ": 3.7, "hole_masses_by_direction_mₑ": {"at 2° from the normal to the ab plane": 2.2, "at 2° from a": 5.0, "along b": 7.1}, "hole_density_of_states_mass_mₑ": 3.5, "effective_density_of_valence_states_at_300_K_per_cm3": 1.6e+20, "valence_top_at": "zone-boundary point k = (0.5, 0, 0)", "distance_to_the_next_valence_band_eV": 0.0}, "ground_state": {"method": "r²SCAN", "program": "dft", "energy_above_hull_meV_per_atom": 0, "magnetic_order": "none"}, "run_times": {"this_property": ["r²SCAN single point with band energies, 6 runs (38 atoms, 24 k-points): from 13 s (bands at 49 k-points) to 44 s (bands at 320 k-points) on 16 vCPUs (AMD EPYC), summing to 3.0 min.", "BoltzTraP2, band interpolation and Boltzmann transport (38 atoms, 11 bands, 458 irreducible k-points): 20 s on 4 vCPUs (AMD EPYC).", "Together these used 49 vCPU-minutes."]}}